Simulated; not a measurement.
{"formula": "TaNbAu", "space_group": "P2_1/m", "property": "Mössbauer parameters", "of": {"nucleus": "197Au"}, "method": {"name": "r²SCAN", "program": "dft", "known_error": "Those of linear gold(I) were 11 to 38% too small, and those of square-planar gold(III) up to 1.9 mm/s off, most of all where the measured one is near zero."}, "notes": ["Spin–orbit coupling is left out, which can move the gradients at and beside Ta and Au. In our tests it moved some heavy elements' by next to nothing, and Bi's in Bi₂Se₃ by over half.", "The line was fitted to shifts from −1.47 to +2.45 mm/s, so one outside that range may be further off."], "structure": {"cell": {"a": 2.803, "b": 4.763, "c": 7.949, "beta": 94.43}, "sites": [["Ta", "2e", 0.1901, 0.25, 0.0682], ["Nb", "2e", 0.5069, 0.25, 0.735], ["Au", "2e", 0.9312, 0.25, 0.4015]], "relaxed_in": "r²SCAN", "starting_structure": "a calculated one from the Alexandria database"}, "values": {"sites": {"Au": {"isomer_shift_mm_per_s": null, "quadrupole_splitting_mm_per_s": 0.72, "Vzz_1e21_V_per_m2": 6.76, "asymmetry": 0.22, "Vzz_axis": "at 17° to its shortest bond (to Au)"}}}, "ground_state": {"method": "r²SCAN", "program": "dft", "energy_above_hull_meV_per_atom": 29, "magnetic_order": "none"}, "notes_on_the_results": {"notes": ["The parameters are for atoms at rest. Velocities are for the γ ray of 77.3 keV. The splitting has the sign of eQVzz, for the ground level's tabulated quadrupole moment Q of +547 mb (Stone, IAEA, INDC(NDS)-0833, 2021).", "At Au the isomer shift comes out as +3.43 mm/s.", "By Löwdin's projections in the DFT code, Au's d orbitals hold 9.54 electrons, and dxy + dx²−y² − (dxz + dyz)/2 − dz² is −0.04, with z along the axis of Vzz. These counts move charge from anions to cations, so they compare only between sites with like neighbours, and to about 0.03 electron. A positive imbalance makes Vzz more positive, but uneven p orbitals, which aren't counted, often outweigh it.", "The isomer shift is against a source in Pt, from the density at the nucleus by a straight line that is fitted to the measured shifts of 12 sites. It misses those by nearly a fifth of their range, so the shift isn't given as a value."]}, "run_times": {"this_property": ["r²SCAN single point with electric field gradients (6 atoms, 3,840 k-points): 98 s on 16 vCPUs (Intel Xeon).", "r²SCAN single point with electric field gradients on a coarser k-mesh as a check (6 atoms, 1,728 k-points): 2.8 min on 4 vCPUs (Intel Xeon).", "r²SCAN single point (6 atoms, 840 k-points): 41 s on 4 vCPUs (AMD EPYC).", "Together these used 40 vCPU-minutes."]}}